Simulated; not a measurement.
{"formula": "BaAu2Si2", "space_group": "I4/mmm", "property": "orbital make-up of the electronic states", "method": {"name": "r²SCAN, with Löwdin's projections of the states", "program": "our DFT code", "known_error": "In our tests on 61 crystals, our DFT code and VASP agreed within 0.05 eV on a centre and 1 point on a share nine times in ten, but another choice of orbitals often changes a share by 10 to 60% of itself, and typically moves a centre by 0.1 eV, or by 0.3 for an early metal's d and 0.7 for a metal's p."}, "notes": ["Our DFT code projects the states on free atoms' orbitals, made orthogonal by Löwdin's method, and our own script averages over energy, so counts and shares are approximate.", "A shell's centre is the mean energy of the middle 80% of its filled states, over all its element's atoms, and its marks are the means around their 10% and 90% points. Its count includes its share of the bonds, so a formally empty shell has one too.", "Energies are from the Fermi level, and states are counted down to −12 eV, or −17 for Ba 5p and Si 3p. A shell may have gaps between its marks, so its centre is a mean and needn't be a level. Weight in a distant band can pull a mark far out, and the centre too.", "Densities of states are of both spins, and are converged to about 5%, except beside narrow peaks and in dips. Those at the Fermi level are averaged over about 0.1 eV, so beside a steep edge they take in its tail.", "The rest of the states lies in shells that aren't named, such as most elements' outer s, or in no orbital, as between the atoms. Most metals' empty p shells aren't projected on, so their neighbours' counts and shares take in part of that weight.", "The empty d shell of Ba is projected on for the shares, and not for the counts.", "The d shell of Ba is wide enough to take in part of the neighbours' states, so its weight at the Fermi level can be too high.", "These states are calculated without spin–orbit coupling, which would split Au 5d and Ba 5p."], "values": {"filled_shells": {"Ba 5p": {"electrons_per_atom": 6.0, "centre_eV": -13.11, "lower_mark_eV": -13.3, "upper_mark_eV": -11.3}, "Au 5d": {"electrons_per_atom": 9.6, "centre_eV": -4.97, "lower_mark_eV": -6.2, "upper_mark_eV": -3.3}, "Si 3p": {"electrons_per_atom": 3.3, "centre_eV": -3.2, "lower_mark_eV": -7.2, "upper_mark_eV": -0.6}}, "states_at_the_fermi_level_per_eV_per_atom": 0.36, "mean_states_per_eV_per_atom_in_ranges_from_the_fermi_level": {"−1.5 to 0 eV": 0.5, "−0.3 to 0 eV": 0.36, "0 to 0.3 eV": 0.36, "0 to 1.5 eV": 0.27}, "shares_at_the_fermi_level_percent": {"Si 3p": 45, "Ba 5d": 23, "Au 5d": 13, "the rest": 19}, "states_at_the_fermi_level_per_eV_per_atom_of_its_element": {"Ba 5d": 0.41, "Au 5d": 0.11, "Si 3p": 0.41}}, "structure": {"cell": {"a": 4.571, "c": 10.194}, "sites": [["Ba", "2a", 0, 0, 0], ["Au", "4d", 0, 0.5, 0.25], ["Si", "4e", 0, 0, 0.3789]], "relaxed_in": "r²SCAN", "starting_structure": "a calculated one, made by putting other elements into a structure from the Materials Project or the Crystallography Open Database and relaxing it with the learned potential PET-OMat"}, "ground_state": {"method": "r²SCAN", "program": "our DFT code", "energy_above_hull_meV_per_atom": 59, "magnetic_order": "none"}, "notes_on_the_results": {"notes": ["Within 1.5 eV of the Fermi level the density of states, per eV and atom and averaged over about 0.1 eV, is highest (0.69) at −0.85 eV. It stays above half of that from −2.43 to +0.18 eV, which reaches beyond those 1.5 eV. Within 1.5 eV of the Fermi level it is lowest (0.16) at the upper end of that range."]}, "run_times": {"this_property": ["Our DFT code, r²SCAN single point with density of states, 2 runs (5 atoms, 9×9×9 k-mesh, 16×16×16 k-mesh for the density of states): 40 to 47 s each on 4 vCPUs (Intel Xeon).", "Of these, the runs added for the analysis of the shells (methods run: r²SCAN) used 2.7 vCPU-minutes.", "Of these, the runs added for the analysis of the Fermi level (methods run: r²SCAN) used 3.1 vCPU-minutes.", "A calculation may also rest on runs that weren't added for it."]}}